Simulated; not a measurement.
{"formula": "PbCuAsS3", "space_group": "Pmn2_1", "property": "formation and cohesive energy", "units": {"formation energy": "eV per atom", "cohesive energy": "eV per atom"}, "notes": ["The measured volume is a single paper's, mostly at room temperature, and other papers' can differ from it by 1 or 2%.", "These energies are for 0 K, without zero-point motion, and without spin–orbit coupling unless their method names it.", "The starting structure is a measured one from the Crystallography Open Database, with 24 atoms in the primitive cell.", "A method without structure_from relaxed the crystal itself. Its time sums all of its runs on this crystal, with any search of magnetic orders. A method with structure_from starts from that ground state, whose runs its time leaves out, and so does one with relaxed_again_from, which then relaxes the crystal by its own method. Runs on elements and free atoms, which many crystals share, are mostly left out too. Machines differ, so like runs' times can differ severalfold. K-points are counted before symmetry."], "calculated": {"the local density approximation": [{"method": "LDA", "program": "our DFT code", "notes": ["Its PAW files were made for PBE, and in tests two programs' LDA formation energies typically differed by 0.01 eV per atom, and by 0.02 in oxides."], "values": {"formation energy": -0.334}, "volume_above_measured_percent": -6.2, "vCPU_hours": 0.97, "longest_run": "Our DFT code, LDA relaxation (24 atoms, 36 k-points, 8 steps): 1.8 min on 16 vCPUs (AMD EPYC)"}], "GGAs": [{"method": "BLYP", "program": "our DFT code", "values": {"formation energy": -0.341}, "volume_above_measured_percent": 20.1, "vCPU_hours": 0.97, "longest_run": "Our DFT code, BLYP relaxation (24 atoms, 36 k-points, 9 steps): 91 s on 16 vCPUs (AMD EPYC)"}, {"method": "PBE", "program": "VASP 6.6.1", "values": {"formation energy": -0.315}, "volume_above_measured_percent": 6.5}, {"method": "PBE", "program": "our DFT code", "values": {"formation energy": -0.319}, "volume_above_measured_percent": 6.4, "vCPU_hours": 0.84, "longest_run": "Our DFT code, PBE single point with band energies (24 atoms, 54 k-points, bands at 12 k-points): 1.7 min on 4 vCPUs (Intel Xeon)"}, {"method": "PBEsol", "program": "our DFT code", "values": {"formation energy": -0.325}, "volume_above_measured_percent": -2.4, "vCPU_hours": 0.97, "longest_run": "Our DFT code, PBEsol single point with band energies (24 atoms, 54 k-points, bands at 70 k-points): 88 s on 16 vCPUs (Intel Xeon)"}, {"method": "PBEsol", "program": "VASP 6.6.1", "values": {"formation energy": -0.323}, "volume_above_measured_percent": -2.4}, {"method": "revPBE", "program": "our DFT code", "values": {"formation energy": -0.275}, "volume_above_measured_percent": 12.4, "vCPU_hours": 1.1, "longest_run": "Our DFT code, revPBE relaxation (24 atoms, 36 k-points, 10 steps): 2.2 min on 16 vCPUs (AMD EPYC)"}, {"method": "RPBE", "program": "our DFT code", "values": {"formation energy": -0.276}, "volume_above_measured_percent": 14.7, "vCPU_hours": 0.73, "longest_run": "Our DFT code, RPBE relaxation (24 atoms, 36 k-points, 10 steps): 79 s on 16 vCPUs (AMD EPYC)"}], "GGAs with dispersion forces": [{"method": "BEEF-vdW", "program": "VASP 6.6.1", "values": {"formation energy": -0.331}, "volume_above_measured_percent": 8.9}, {"method": "optB86b-vdW", "program": "VASP 6.6.1", "values": {"formation energy": -0.348}, "volume_above_measured_percent": -0.1}, {"method": "optB88-vdW", "program": "VASP 6.6.1", "values": {"formation energy": -0.369}, "volume_above_measured_percent": 3.1}, {"method": "PBE+D3", "program": "our DFT code", "values": {"formation energy": -0.319}, "volume_above_measured_percent": -2.2, "vCPU_hours": 0.76, "longest_run": "Our DFT code, PBE+D3 single point with band energies (24 atoms, 54 k-points, bands at 4 k-points): 73 s on 4 vCPUs (Intel Xeon)"}, {"method": "rev-vdW-DF2", "program": "VASP 6.6.1", "values": {"formation energy": -0.35}, "volume_above_measured_percent": 0.8}, {"method": "revPBE+D3", "program": "our DFT code", "values": {"formation energy": -0.308}, "volume_above_measured_percent": -5.2, "vCPU_hours": 0.71, "longest_run": "Our DFT code, revPBE+D3 single point (24 atoms, 3×3×3 k-mesh, spin-polarised): 1.8 min on 4 vCPUs (Intel Xeon)"}, {"method": "rVV10", "program": "VASP 6.6.1", "values": {"formation energy": -0.343}, "volume_above_measured_percent": 4.7}, {"method": "vdW-DF-cx", "program": "VASP 6.6.1", "values": {"formation energy": -0.339}, "volume_above_measured_percent": -2.5}, {"method": "vdW-DF2", "program": "VASP 6.6.1", "values": {"formation energy": -0.394}, "volume_above_measured_percent": 17.3}, {"method": "vdW-DF3-opt2", "program": "VASP 6.6.1", "values": {"formation energy": -0.352}, "volume_above_measured_percent": -0.1}], "meta-GGAs": [{"method": "LAK", "program": "VASP 6.6.1", "values": {"formation energy": -0.446}, "volume_above_measured_percent": 11.2}, {"method": "MS2", "program": "VASP 6.6.1", "values": {"formation energy": -0.301}, "volume_above_measured_percent": -0.1}, {"method": "OFR2", "program": "VASP 6.6.1", "notes": ["In our tests this functional took one or more elements, which it isn't run on, to energies that seem too low by over 0.1 eV per atom. A compound could do the same."], "values": {"formation energy": -0.361}, "volume_above_measured_percent": -0.7}, {"method": "revTPSS", "program": "VASP 6.6.1", "notes": ["In our tests this functional took one or more elements, which it isn't run on, to energies that seem too low by over 0.1 eV per atom. A compound could do the same."], "values": {"formation energy": -0.279}, "volume_above_measured_percent": -1.2}, {"method": "r²SCAN", "program": "our DFT code", "values": {"formation energy": -0.401, "cohesive energy": 3.48}, "volume_above_measured_percent": 3.1, "vCPU_hours": 0.7, "longest_run": "Our DFT code, r²SCAN single point (24 atoms, 3×3×3 k-mesh, spin-polarised): 92 s on 4 vCPUs (AMD EPYC)"}, {"method": "r²SCAN", "program": "VASP 6.6.1", "values": {"formation energy": -0.404, "cohesive energy": 3.46}, "volume_above_measured_percent": 3.3}, {"method": "r²SCAN", "program": "ABINIT 10.8.3", "values": {"formation energy": -0.404}, "volume_above_measured_percent": 3.5}, {"method": "r²SCAN+D3", "program": "our DFT code", "values": {"formation energy": -0.394}, "volume_above_measured_percent": -0.5, "vCPU_hours": 0.64, "longest_run": "Our DFT code, r²SCAN+D3 single point (24 atoms, 3×3×3 k-mesh, spin-polarised): 97 s on 4 vCPUs (AMD EPYC)"}, {"method": "r²SCAN+D4", "program": "our DFT code", "values": {"formation energy": -0.403}, "volume_above_measured_percent": 1.2, "vCPU_hours": 0.88, "longest_run": "Our DFT code, r²SCAN+D4 relaxation (24 atoms, 3×3×3 k-mesh, 7 steps): 76 s on 16 vCPUs (AMD EPYC)"}, {"method": "r²SCAN+rVV10", "program": "our DFT code", "values": {"formation energy": -0.401, "cohesive energy": 3.65}, "volume_above_measured_percent": -0.3, "vCPU_hours": 1.1, "longest_run": "Our DFT code, r²SCAN+rVV10 relaxation (24 atoms, 3×3×3 k-mesh, 8 steps): 1.8 min on 16 vCPUs (AMD EPYC)"}, {"method": "r²SCAN-L", "program": "VASP 6.6.1", "notes": ["In our tests this functional took one or more elements, which it isn't run on, to energies that seem too low by over 0.1 eV per atom. A compound could do the same."], "values": {"formation energy": -0.4}, "volume_above_measured_percent": 3.5}, {"method": "SCAN", "program": "VASP 6.6.1", "values": {"formation energy": -0.374}, "volume_above_measured_percent": 2.3}, {"method": "r²SCAN+rVV10, corrected for spin–orbit coupling", "program": "our DFT code", "structure_from": "r²SCAN+rVV10", "spin_orbit_shift_from": {"formation energy": "r²SCAN+rVV10+SOC in our DFT code"}, "values": {"formation energy": -0.362}, "vCPU_hours": 0.63, "longest_run": "Our DFT code, r²SCAN+rVV10+SOC single point with band energies (24 atoms, 3×3×3 k-mesh, bands at 12 k-points): 2.4 min on 16 vCPUs (AMD EPYC)"}, {"method": "r²SCAN, corrected for spin–orbit coupling", "program": "our DFT code", "structure_from": "r²SCAN", "spin_orbit_shift_from": {"formation energy": "r²SCAN+SOC in our DFT code"}, "values": {"formation energy": -0.362}, "vCPU_hours": 0.96, "longest_run": "Our DFT code, r²SCAN+SOC single point with band energies (24 atoms, 3×3×3 k-mesh, bands at 15 k-points): 3.6 min on 16 vCPUs (AMD EPYC)"}], "hybrid functionals": [{"method": "B3LYP", "program": "our DFT code", "values": {"formation energy": -0.404}, "volume_above_measured_percent": 15.6, "vCPU_hours": 11, "longest_run": "Our DFT code, B3LYP relaxation (24 atoms, 3×3×3 k-mesh, 8 steps): 23 min on 16 vCPUs (AMD EPYC)"}, {"method": "HSE06", "program": "our DFT code", "values": {"formation energy": -0.376}, "volume_above_measured_percent": 4.8, "vCPU_hours": 8.6, "longest_run": "Our DFT code, HSE06 relaxation (24 atoms, 3×3×3 k-mesh, 6 steps): 14 min on 16 vCPUs (AMD EPYC)"}, {"method": "HSE06+D3", "program": "our DFT code", "values": {"formation energy": -0.363}, "volume_above_measured_percent": -4.6, "vCPU_hours": 9.2, "longest_run": "Our DFT code, HSE06+D3 relaxation (24 atoms, 3×3×3 k-mesh, 8 steps): 19 min on 16 vCPUs (AMD EPYC)"}, {"method": "HSEsol", "program": "our DFT code", "values": {"formation energy": -0.387}, "volume_above_measured_percent": -1.0, "vCPU_hours": 10, "longest_run": "Our DFT code, HSEsol relaxation (24 atoms, 3×3×3 k-mesh, 6 steps): 17 min on 16 vCPUs (AMD EPYC)"}, {"method": "PBE0", "program": "our DFT code", "values": {"formation energy": -0.387}, "volume_above_measured_percent": 4.7, "vCPU_hours": 10, "longest_run": "Our DFT code, PBE0 relaxation (24 atoms, 3×3×3 k-mesh, 6 steps): 22 min on 16 vCPUs (AMD EPYC)"}, {"method": "r²SCAN0", "program": "our DFT code", "values": {"formation energy": -0.444}, "volume_above_measured_percent": 3.4, "vCPU_hours": 9.6, "longest_run": "Our DFT code, r²SCAN0 relaxation (24 atoms, 3×3×3 k-mesh, 6 steps): 19 min on 16 vCPUs (AMD EPYC)"}, {"method": "r²SCANh", "program": "our DFT code", "values": {"formation energy": -0.418}, "volume_above_measured_percent": 3.0, "vCPU_hours": 6.7, "longest_run": "Our DFT code, r²SCANh relaxation (24 atoms, 3×3×3 k-mesh, 4 steps): 8.8 min on 16 vCPUs (AMD EPYC)"}, {"method": "HSE06, corrected for spin–orbit coupling", "program": "our DFT code", "structure_from": "HSE06", "spin_orbit_shift_from": {"formation energy": "r²SCAN+SOC in our DFT code"}, "values": {"formation energy": -0.338}, "vCPU_hours": 18, "longest_run": "Our DFT code, HSE06+SOC single point with band energies (24 atoms, 8 k-points, bands at 2 k-points): 32 min on 32 vCPUs (Intel Xeon)"}]}, "without_a_value": [{"methods": ["AM05 in VASP"], "why": "It ran, and gave no value of this that we count. Its report says: Elemental S couldn't be calculated in AM05, so there is no formation energy."}], "notes_on_the_results": {"notes_on_several_methods": [{"methods": ["r²SCAN", "r²SCAN, corrected for spin–orbit coupling"], "note": "Its formation energy is from fcc Pb (space group Fm-3m), fcc Cu (space group Fm-3m), black As (space group Cmce, not its usual form) and orthorhombic S₈ (space group Fddd)."}]}}